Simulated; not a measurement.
{"formula": "AgAlBr2Cl2", "space_group": "P1", "property": "refractive index and optical absorption", "method": {"name": "r²SCAN+rVV10 by independent particles, moved to HSE06's gap, without excitons, local fields, phonons or spin–orbit coupling", "program": "dft", "known_error": "In our tests on 54 crystals with direct gaps over 1.2 eV, it missed the refractive index measured below the gap by 3% on average, while Abbe numbers were about a quarter too high, and absorption near the edge was often only half the measured."}, "notes": ["The onsets rest on HSE06's gap, which is too narrow in such halides, and leave out excitons, which lower a real edge and so take back part of that error. In our tests on five, that gap lay from 1.5 eV under the measured edge of absorption to 0.3 above it.", "The remaining notes are on the crystal's structure and ground state.", "r²SCAN+rVV10 puts Cu's and Ag's filled d levels too high, so such a compound's gap is typically 1 to 2 eV too narrow, and can close."], "structure": {"cell": {"a": 5.706, "b": 5.743, "c": 6.602, "alpha": 114.73, "beta": 115.67, "gamma": 89.79}, "sites": [["Ag", "1a", 0, 0, 0], ["Al", "1a", 0.7616, 0.2467, 0.5046], ["Br", "1a", 0.4332, 0.867, 0.2682], ["Br", "1a", 0.6116, 0.571, 0.7406], ["Cl", "1a", 0.1189, 0.1665, 0.7403], ["Cl", "1a", 0.8422, 0.3717, 0.2719]], "relaxed_in": "r²SCAN+rVV10", "starting_structure": "a calculated one from the Open Quantum Materials Database"}, "values": {"refractive_index_at_long_wavelengths": 1.76, "electronic_permittivity": 3.11, "refractive_index_at_589_nm": 1.79, "refractive_index_at_589_nm_by_polarisation": {"at 16° from c": 1.77, "at 20° from a": 1.79, "at 41° from b": 1.81}, "birefringence_at_long_wavelengths": 0.037, "birefringence_at_589_nm": 0.041, "abbe_number": 37, "onset_of_direct_absorption_at_1_per_μm_eV": 4.97, "onset_above_band_gap_eV": 0.26, "onset_of_direct_absorption_at_10_per_μm_eV": 5.99, "direct_absorption_at_589_nm_per_μm": 0, "efficiency_of_an_ideal_solar_cell_0.5_μm_thick_by_direct_absorption_percent": 0.0}, "ground_state": {"method": "r²SCAN+rVV10", "program": "dft", "energy_above_hull_meV_per_atom": 32, "magnetic_order": "none"}, "notes_on_the_results": {"notes": ["Every transition is moved up by 0.93 eV, which makes the least direct gap 4.92 eV, as in HSE06. The band gap in HSE06 is 4.71 eV, and without phonons nothing is absorbed between the two.", "The transition across r²SCAN+rVV10's least direct gap, at Γ, is allowed: its Kane energy 2|p|²/m is 2.61 eV, as a mean over polarisations. That is summed over the 2 transitions within about 0.03 eV of the lowest. Another strong transition lies only 0.12 eV higher, and isn't counted.", "Some polarisation reaches 1 per μm at 4.94 eV, and at 5.05 eV all of them do, a spread of 0.11 eV. The first polarisation lies at 14° from a and the last at 38° from c, 89° apart.", "Up to 12 eV, the mean ε₂, smoothed by 0.1 eV, has peaks of 2.0 at 6.4 eV, 4.7 at 9.1 eV and 5.1 at 10.7 eV."]}, "run_times": {"this_property": ["HSE06 single point with band energies (6 atoms, 36 k-points, bands at 7 k-points): 7 s on 16 vCPUs (Intel Xeon).", "r²SCAN+rVV10 single point with independent-particle optics (6 atoms, 120 k-points, 60-point k-mesh for the optics, 57 bands, k·p interpolation between the k-points): 34 s on 4 vCPUs (Intel Xeon).", "r²SCAN+rVV10 single point with independent-particle optics (6 atoms, 120 k-points, 1 k-point for the optics, 16 empty bands): 49 s on 4 vCPUs (Intel Xeon).", "Together these used 7.4 vCPU-minutes."]}}